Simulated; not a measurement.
{"formula": "Sc5ZrAl4", "space_group": "P4/mmm", "property": "orbital make-up of the electronic states", "method": {"name": "r²SCAN, with Löwdin's projections of the states", "program": "our DFT code", "known_error": "In our tests on 61 crystals, our DFT code and VASP agreed within 0.05 eV on a centre and 1 point on a share nine times in ten, but another choice of orbitals often changes a share by 10 to 60% of itself, and typically moves a centre by 0.1 eV, or by 0.3 for an early metal's d and 0.7 for a metal's p."}, "notes": ["Our DFT code projects the states on free atoms' orbitals, made orthogonal by Löwdin's method, and our own script averages over energy, so counts and shares are approximate.", "A shell's centre is the mean energy of the middle 80% of its filled states, over all its element's atoms, and its marks are the means around their 10% and 90% points. Its count includes its share of the bonds, so a formally empty shell has one too.", "Energies are from the Fermi level, and states are counted down to −17 eV. A shell may have gaps between its marks, so its centre is a mean and needn't be a level. Weight in a distant band can pull a mark far out, and the centre too.", "Densities of states are of both spins, and are converged to about 5%, except beside narrow peaks and in dips. Those at the Fermi level are averaged over about 0.1 eV, so beside a steep edge they take in its tail.", "The rest of the states lies in shells that aren't named, such as most elements' outer s, or in no orbital, as between the atoms. Most metals' empty p shells aren't projected on, so their neighbours' counts and shares take in part of that weight.", "The d shell of Sc is wide enough to take in part of the neighbours' states, so its weight in the filled states and at the Fermi level can be too high."], "caution": "The crystal's structure or ground state is in some doubt; see the notes after the results.", "structure": {"cell": {"a": 3.356, "c": 17.892}, "sites": [["Sc", "1a", 0, 0, 0], ["Sc", "2g", 0, 0, 0.1898], ["Sc", "2g", 0, 0, 0.3825], ["Zr", "1d", 0.5, 0.5, 0.5], ["Al", "2h", 0.5, 0.5, 0.0947], ["Al", "2h", 0.5, 0.5, 0.286]], "relaxed_in": "r²SCAN", "starting_structure": "a calculated one from the Alexandria database"}, "values": {"filled_shells": {"Sc 3d": {"electrons_per_atom": 1.9, "centre_eV": -1.64, "lower_mark_eV": -4.4, "upper_mark_eV": -0.3}, "Zr 4d": {"electrons_per_atom": 3.2, "centre_eV": -1.1, "lower_mark_eV": -2.3, "upper_mark_eV": -0.3}, "Al 3p": {"electrons_per_atom": 2.4, "centre_eV": -2.59, "lower_mark_eV": -5.6, "upper_mark_eV": -0.9}}, "states_at_the_fermi_level_per_eV_per_atom": 0.6, "mean_states_per_eV_per_atom_in_ranges_from_the_fermi_level": {"−1.5 to 0 eV": 0.7, "−0.3 to 0 eV": 0.52, "0 to 0.3 eV": 0.61, "0 to 1.5 eV": 1.06}, "shares_at_the_fermi_level_percent": {"Sc 3d": 58, "Zr 4d": 18, "Al 3p": 13, "the rest": 11}, "states_at_the_fermi_level_per_eV_per_atom_of_its_element": {"Sc 3d": 0.7, "Zr 4d": 1.1, "Al 3p": 0.19}}, "ground_state": {"method": "r²SCAN", "program": "our DFT code", "energy_above_hull_meV_per_atom": 49, "magnetic_order": "antiferromagnetic", "kind_of_order_is_decided_in_this_method": false}, "notes_on_the_results": {"notes": ["Within 1.5 eV of the Fermi level the density of states, per eV and atom and averaged over about 0.1 eV, is highest (1.66) at +1.40 eV. Within 1.5 eV of the Fermi level it is lowest (0.47) at −0.25 eV.", "The remaining notes are on the crystal's structure and ground state.", "The magnetic order is undecided, since the lowest states are too close to rank with confidence. Only some starts reach its moments, and DFT often gives such a metal moments that the real one lacks, so this one's may not be real."]}, "run_times": {"this_property": ["Our DFT code, r²SCAN single point with density of states (20 atoms, 192 k-points, 784-point k-mesh for the density of states, spin-polarised): 59 s on 16 vCPUs (AMD EPYC)."]}}